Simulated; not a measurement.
{"material": "amorphous Ge₂₀Te₃₀S₂₅Se₂₅", "nominal_atomic_percent": {"Ge": 20.0, "S": 25.0, "Se": 25.0, "Te": 30.0}, "how_its_cells_were_made": "A learned potential (a NEP) cooled 6 melts of about 100 atoms (starting temperature 1200 K) at 0.7 K/ps, under 0.3 GPa, and another, PET-MAD, annealed them. VASP, in r²SCAN+rVV10 without spin, then relaxed each glass's atoms and volume at 0 K. The melts were cooled under a load, which was chosen to bring six trial glasses near their measured densities. So fast a quench leaves more disorder than a real glass has, and the composition may really crystallise or unmix.", "cells": 6, "density": {"method": "The volume that VASP's r²SCAN+rVV10 gave after the learned potential's quench.", "known_error": "It was about 4% under the measured density in 32 chalcogenide glasses and films.", "g_per_cm3": 4.2}, "thermal_conductivity": {"method": "Calculated by the harmonic theory of Allen and Feldman, in r²SCAN+rVV10 without spin, by our plane-wave PAW DFT code. That relaxed each cell's atoms again at its volume, to 0.003 eV/Å, and found its force constants by perturbation theory, at 300 eV and Γ. They were interpolated to 4×4×4 wavevectors, with the long-ranged forces of the Born charges. Those forces are left out in cells 2, 5 and 6, where the filled and empty levels at that k-point, which may be a defect's, lie within 0.5 eV, and the levels there are smeared by 0.05 eV. A mode's diffusivity sums its couplings to the others by the heat flux, and we gave that sum's delta function a Gaussian's standard deviation of 0.4 to 0.42 meV, which is four spacings of the lower half of the modes. The modes have Bose–Einstein statistics, and the structure is frozen at every temperature. Anharmonicity, the long free paths of sound waves, any electrons' heat and a film's interfaces are left out.", "known_error": "It usually reads low, and it failed its check on changes. For about 35 chalcogenide glasses and films at room temperature, it gave a median of about 0.75 of the measured value, and 0.6 to 1.15 for eight in ten. Most bulk selenides read about 0.7, as did Ge₂Sb₂Te₅, the best-measured film, while one laboratory's films and two Te-rich glasses mostly read high. It followed the changes among bulk Ge–Ga–Se glasses, but among like tellurides it did worse than assuming none. Other temperatures are unchecked, and many such glasses soften or crystallise below 600 K.", "numerical_tests": "In tests on about ten chalcogenide cells, another k-point moved the value at 300 K by up to 4%, and the recommended 500 eV by about 1% at most. Leaving out the Born charges' forces lowered it by 2 to 6%. VASP's force constants, with our own sum, gave 7% more in one cell. Twice the atoms moved GeSe₂'s by −1 ± 3%.", "cautions": ["Some of these results are doubtful; see the notes after them."], "at_300_k_w_per_m_k": 0.131, "its_standard_error_over_the_cells": 0.004, "by_cell_at_300_k_w_per_m_k": {"1": 0.145, "2": 0.132, "3": 0.131, "4": 0.137, "5": 0.124, "6": 0.116}, "thermal_diffusivity_at_300_k_mm2_per_s": 0.108, "by_temperature_w_per_m_k": {"100 K": 0.119, "150 K": 0.126, "200 K": 0.129, "250 K": 0.13, "300 K": 0.131, "400 K": 0.132, "500 K": 0.132, "600 K": 0.133}, "notes_on_the_results": {"cautions": ["In cell 1, some interpolated modes away from Γ are imaginary, and are left out."]}}, "minimum_thermal_conductivity": {"method": "Cahill and Pohl's formula, for comparison, with the speeds of sound from Voigt's averages of VASP's r²SCAN+rVV10 elastic constants. For those a learned potential proposed how the ions follow a strain.", "known_error": "It reads high. For about 35 chalcogenides, the value at 300 K was a median 1.3 times the measured one, and 1.1 to 2.1 for eight in ten. Such cells' Young's moduli average about 14% under the measured ones, so the speeds are probably a little low.", "longitudinal_and_transverse_speeds_km_per_s": [2.22, 1.2], "at_300_k_w_per_m_k": 0.25, "at_high_temperature_w_per_m_k": 0.26}, "thermodynamics": {"method": "Our harmonic sums over the same r²SCAN+rVV10 modes of our DFT code, at constant volume.", "known_error": "They weren't checked against measurements. They leave out anharmonicity, expansion, the glass transition and the configurational entropy.", "heat_capacity_j_per_g_k": {"100 K": 0.206, "150 K": 0.246, "200 K": 0.268, "250 K": 0.281, "300 K": 0.289, "400 K": 0.297, "500 K": 0.302, "600 K": 0.304}, "vibrational_entropy_at_300_k_j_per_k_and_mole_of_atoms": 40.6, "zero_point_energy_mev_per_atom": 29.6}, "vibrations": {"method": "Our sums over the same harmonic r²SCAN+rVV10 modes and Allen–Feldman diffusivities of our DFT code, with the cells pooled. A participation ratio is 1 where all atoms share a mode's energy equally.", "known_error": "They weren't checked against measurements. In four cells of various glasses, VASP's wavenumbers agreed within about 5 cm⁻¹ (root mean square). So small a cell describes the lowest band poorly, and overstates a localised mode's participation ratio.", "columns": ["per cent of the modes", "their mean diffusivity in mm²/s", "per cent of the conductivity at 300 K", "their mean participation ratio at Γ", "per cent of the infrared intensity at Γ, by the Born charges of cells 1, 3 and 4"], "by_wavenumber_per_cm": {"0 to 50": [17.7, 0.276, 48.4, 0.36, 1.6], "50 to 100": [24.1, 0.144, 34.2, 0.37, 5.7], "100 to 150": [15.9, 0.071, 10.8, 0.25, 9.2], "150 to 200": [11.0, 0.027, 2.8, 0.13, 6.7], "200 to 250": [8.0, 0.01, 0.7, 0.07, 8.7], "250 to 300": [6.8, 0.012, 0.7, 0.07, 14.6], "300 to 350": [5.4, 0.016, 0.7, 0.06, 15.5], "350 to 400": [7.9, 0.021, 1.3, 0.08, 31.2], "400 to 450": [2.8, 0.012, 0.2, 0.06, 6.3], "450 to 500": [0.2, 0.0, 0.0, 0.02, 0.6]}}, "dielectric_response": {"method": "Perturbation theory in r²SCAN+rVV10 by our DFT code, on one shifted k-point, with the ions' part from the harmonic modes at Γ. One soft mode can dominate that part in a cell, so these are medians over cells 1, 3 and 4.", "known_error": "These weren't checked against measurements, and defect levels in a quenched cell's gap can inflate them. In 99 chalcogenide cells the electronic constant was a median 6% above that of a method in VASP, and the static one 9%. In cells 1 and 3, the program warned that the k-points may be too few for this response.", "electronic_dielectric_constant": 7.74, "static_dielectric_constant": 13.3, "mean_born_charges_e": {"Ge": 2.65, "S": -1.49, "Se": -1.07, "Te": 0.37}}, "run_times": ["r²SCAN+rVV10 relaxation, perturbation theory with a field and Allen–Feldman sums in our DFT code, 3 runs (100 atoms): 844 to 1,132 s each on 16 vCPUs (AMD EPYC).", "r²SCAN+rVV10 relaxation, perturbation theory and Allen–Feldman sums in our DFT code, 3 runs (100 atoms): 701 to 991 s each on 16 vCPUs (AMD EPYC, Intel Xeon)."]}